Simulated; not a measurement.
{"film": "Ir", "face": "Ir(211)", "precursor": "Ir(C2H4)2(acac)", "co_reactants": ["NH3"], "abbreviations": {"Hacac": "acetylacetone (enol), C5H8O2", "acac": "acetylacetonate, C5H7O2"}, "about": "A calculated cycle of thermal atomic layer deposition (ALD), in growth on one face of the film itself, so it says nothing of nucleation on another material. Its values are calculated, and use a measurement only where they say so. The precursor and the process may never have been tried, and volatility wasn't calculated. * marks an adsorbed species, (g) a gas and (s) a solid. Formulas show which atoms are joined, and no multiple bonds.", "caveat": "In rev-vdW-DF2's tests of this slab with Cl, CO and an adatom, a finer k-mesh than the energies' moved an energy of adsorption by up to 0.008 eV (0.4%), a wider cell (where the site was the same) by 0.009 eV (0.5%), and more held layers by 0.02 eV (1.2%), where the percentages are of those energies' mean size.", "series": ["Thermal ALD on Ir(211) with NH3, in which the metal's precursor changes", "Thermal ALD on Ir(211) from Ir(C2H4)2(acac), in which the co-reactant changes", "Thermal ALD from Ir(C2H4)2(acac) and NH3, in which the film or its face changes"], "conditions": "Ir(C2H4)2(acac) at 10 Pa for 2 s, then NH3 at 100 Pa for 10 s, each followed by 5 s in vacuum.", "method": {"slab": "The slab was cut from the crystal at rev-vdW-DF2's lattice (a = 3.859 Å), and is 8.5 Å thick, with its lowest 50% of atoms held. It has (111) terraces three atoms wide, between (100) steps.", "dft": "Plane-wave PAW DFT in our DFT code. Each adsorbed fragment and each step was calculated alone on a slab about 11 to 14 Å wide. Learned potentials proposed poses and paths, and rev-vdW-DF2 gave the structures and the adsorbates' harmonic vibrations. r²SCAN+rVV10, optB88-vdW and RPBE are single points on those. optB88-vdW is close kin to rev-vdW-DF2, so their agreement shows little. RPBE has no dispersion, and can leave a molecule unbound on those structures, which acts as a false barrier to its landing, so its kinetics means little for bulky precursors.", "network": "The steps were listed by rule: the loss of each ligand, the scissions of small fragments, chosen transfers of H and of ligands, and the ways to volatile products. A step outside that list may be faster. A metal complex or silane that any of our cycles doses is taken only in the pose in which it lands, even where a step makes it on the face. Some have a form that is lower by 0.2 to about 2 eV, so such a step can be far too slow. A larger ligand breaks down only by the one or two routes that a rough search with the learned potential PET-MAD found easiest, and takes H in one order. That choice matters: for one Ru precursor, adding other cycles' carbon fragments cut the growth 7 to 600 times, and the precursor's own deposition thousands of times.", "rates": "Harmonic transition-state theory, on the adsorbates' own modes less a saddle's lowest, with those under 50 cm⁻¹ raised to that, and ideal gases with their full entropy. There's no tunnelling, and equivalent paths count once. Diffusion and a molecule's landing in its adsorbed state are assumed to have no barrier. An atom joins or leaves a solid, with no barrier, as a bare adatom. On a flat face a lone one usually lies well above the solid, so the last ligand may leave more easily at a real step or island. A metal atom can also do so with one of the face's O, as at a kink, and in a further run with one halogen. Either can give etching, which may or may not be real. Where DFT's layers of a compound film's own elements, or of Al or Zn, gather into islands, atoms also pass straight between those and the solids, which can speed etching as well as growth, though a step's values are a lone adatom's. Other atoms first have to leave theirs.", "simulation": "Our own mean-field rate equations, with 15 sites a nm² and nothing fitted to measurements, ran from the clean face for up to 100 cycles. Residues can go on building up for thousands, so even a growth that isn't marked as still changing may later fall, or stop. By-products never return, one with a metal, Si or B but no C or H leaves no faster than its vapour pressure in that functional allows (where it isn't also a reactant, and the calculated solids and 100 Pa of O2 can make it up; RPBE's is often many powers of ten above the others', and can give false etching), and the face keeps its structure. In a cycle, residues stay on top and block the face, and a solid that their chemical potentials favour is only noted. The precursor was also run by itself, on the steps that all its cycles on this face share, and once more with its metal's carbides, nitrides, oxides and phosphides free to grow and one atomic layer of the film within reach. Any carbon of its own can also become graphite, with no barrier, in a third such run, and in no other. In those three its own O, and its N except on a nitride, are crowded as its other fragments are. No other solid has a surface of its own, so the model can miss the growth of an oxide that ends a real window. The cycles ended sooner only where they repeated exactly, or were very slow to integrate. Any others are marked as still changing if their deposit varied by over 5% plus 0.005 atoms a nm² in the last 30, unless they swing. A swing's mean can depend on the time steps. Bare foreign adatoms that are under 1e-20 a site name no solid, unless the face also holds islands of them, or bare carbon chains.", "crowding": "A fragment's binding weakens as in DFT's layers of it, or of one with the same two or more atoms other than H, and steeply beyond the densest, which a small cell can make too sharp for a large ligand. Any other, and NH3, is raised by the layer's spreading pressure times its van der Waals footprint, and if it's volatile by at most its binding. Any attraction in DFT's layers is left out, unless single atoms gather into islands. A gas with a calculated vapour pressure counts as volatile above 1e-4 Pa, a sharp switch that can itself start or stop the growth. Only this cycle's own layers lend their curves, so another cycle on this face may crowd the same fragment differently. A molecule that may lie on top of the layer takes almost no room, so one that evaporates slowly can pile up past a layer. A metal complex's saddle is raised as its reactants are, and any other by the mean of its two sides. There are no hydrogen bonds between unlike species, so NH3 and H2O are hindered too much. In 5678 of our rev-vdW-DF2 calculations of a fragment or a saddle in a layer of another, made after this rule was chosen, the mean rise was 0.52 eV, and 0.80 eV by this rule, whose mean error was 0.50 eV (77% of the rises' mean size). 40% of those layers were of O, CO, Cl or F, and 75% on pure metals. A full layer can jam, since a step's products need their whole size in it, which can give a false lack of growth. Growth can be very sensitive to those sizes: making one residue 7% smaller cut one cycle's a hundredfold, and giving fragments that differ only in H their own sizes, in place of one, moved some onsets by over 200 K, in several functionals alike. The model also assumes that H crowds only H, that bare metal atoms crowd only each other, that a co-reactant's own O, N, halogen, Si, B, Al or Zn species crowd only each other (but for O beside a halide or oxide precursor), and that all the rest crowd each other. In DFT's layers those groups do crowd each other. The assumption stands in for a real layer's defects and for reactions on top of it, so the groups' amounts can add up to more than a real face holds. One further run has a single group. Where a layer was calculated in two cells, and its lone fragment binds more strongly in the wider one than in the narrower, that gain is left out, as is any smaller repulsion."}, "checks_against_measurements": ["This model missed our pass mark against published processes (70% of each outcome right, and temperatures within 50 K, better than guessing their median and 75% in order). So did an earlier version, whose cases guided its changes. It ran at its own doses, on flat faces, and is fitted to no case, but wasn't built blind to any. Growth counted, self-limited or not, at any temperature that the paper tried, unless one foreign solid stayed favoured. The figures are rev-vdW-DF2's. Its new cases are too few for a pass. Of 6 processes that grew the metal, it grew it in 3, but all of those are just old cases with one more dose. In 6 that grew an oxide or a nitride, it grew no metal, but nothing else either. For 7 precursors, its temperatures of decomposition were a mean 219 K from the published ones (42% of the absolute temperature; +162 K with its sign), or 120 K (23%; +40 K) if their carbon can become graphite, against 85 K for guessing their median. Many of the published ones are only upper bounds, and one is disputed. On the old cases, which are no test of the changes, it grew the metal in 19 of the 24 that did (RPBE in 4, and rev-vdW-DF2 in 2 if every adsorbate crowds every other), and wrongly in 3 of the 11 that didn't. It was off by 78 K (16%; +58 K) in 18 lowest reported temperatures of growth, against 47 K for guessing, and by 267 K (50%; +255 K) in 8 of decomposition, or 126 K (24%; +37 K) with graphite, against 86 K. Temperatures outside 50 to 650 °C count as those ends, and without graphite 9 of the 15 precursors didn't decompose below 650 °C. Most of the processes that grew the metal burn the ligands of Ru, Rh or Ir, and none confirms the model's growth from a chloride, or of a silicide or an aluminide.", "Against the tabulated enthalpies of 26 whole reactions of 12 precursors (halides, carbonyls and RuO₄), for each molecule of precursor, the mean absolute error was 1.57 eV (47% of the mean size) in rev-vdW-DF2, 1.59 (47%) in r²SCAN+rVV10, 1.94 (57%) in optB88-vdW and 1.76 (52%) in RPBE. Every one was too far uphill in every method, so the methods' spread doesn't show this error. VASP repeated three of them in all but RPBE, and was a further 0.05 to 0.36 eV uphill (2% to 13% of the error). In rev-vdW-DF2, 93 differences between them of over 0.3 eV (5.1 on average) were 15% off, and 95% had the right sign. So rev-vdW-DF2 missed our pass mark (0.5 eV and 15%). For 3 that burn two precursors' ligands, the mean absolute error was 5.53 eV (8.9% of the mean size) in rev-vdW-DF2, 4.46 (7.1%) in r²SCAN+rVV10, 5.67 (9.1%) in optB88-vdW and 4.88 (7.8%) in RPBE. So rev-vdW-DF2 missed our pass mark (the same).", "Against 15 barriers of small molecules on Ru, Rh, Ir and NiAl, derived from measurements (three are those of functionals that match molecular beams, one of them RPBE), the mean absolute error was 0.41 eV (46% of the mean size) in rev-vdW-DF2, 0.50 (55%) in r²SCAN+rVV10, 0.35 (39%) in optB88-vdW and 0.16 (18%) in RPBE. On average rev-vdW-DF2 put the 7 from the gas 0.56 eV (77%) too low, the 5 splittings on the surface 0.29 eV (31%) too low and the 3 recombinations 0.28 eV (22%) too high. In rev-vdW-DF2, 29 differences between them of over 0.2 eV (0.87 on average) were 58% off, and 86% had the right sign. So rev-vdW-DF2 missed our pass mark (0.2 eV and 25%, with differences under 50% off and 85% right in sign). RPBE met it. Trends between faces are barely tested. No measured case had a halogen, a precursor or a large ligand, or was on Mo or a silicide.", "Against 9 binding energies of H, O and small molecules on Ru, Rh and Ir, derived from measurements, the mean absolute error was 0.33 eV (29% of the mean size) in rev-vdW-DF2, 0.49 (43%) in r²SCAN+rVV10, 0.33 (29%) in optB88-vdW and 0.29 (25%) in RPBE. In rev-vdW-DF2, all of them were too strong. RPBE's error is mostly that of NH₃ and two alkanes, which it binds too weakly or not at all. In rev-vdW-DF2, 7 differences between them of over 0.2 eV (0.61 on average) were 25% off, and 100% had the right sign. So rev-vdW-DF2 missed our pass mark (0.2 eV and 25%, with differences under 50% off and 85% right in sign). Trends between faces are barely tested. No measured case had a halogen, a precursor or a large ligand, or was on Mo or a compound."], "this_network": {"fragments": 73, "steps": {"with a saddle": 110, "with no saddle on their lowest proposed path": 3}, "layers": 18}, "how_steps_are_given": "Each functional's list is the reaction energy and the barrier (electronic, in eV), and log10 of the rate constant per second at 200, 300 and 400 °C. All are for the bare face, and count from reactants that lie apart, so crowding changes them. A rate is the constant times each reactant's coverage, and a landing's is for one site at its dose's pressure. The bonds and the prefactor are rev-vdW-DF2's, and the prefactor goes with the electronic barrier at 300 °C. The lists of fastest steps rank only scissions, chosen transfers and desorption, and not additions or most other reverse steps, which may be faster.", "cycle": {"simulation": "rev-vdW-DF2's at 350 °C", "outcome": "self-limited growth", "its last cycle's balance for each Ir atom, to two figures, without traces but with side reactions, which an endless supply of gas can make huge": "Ir(C2H4)2(acac)(g) + 28000 NH3(g) → Ir(s) + 0.059 CH2CO(g) + 0.47 C2H4(g) + 6 HCN(g) + 1.9 CO(g) + 43000 H2(g) + 14000 N2(g)", "route": "One closed route along that cycle's net flows, for one unit of Ir. Others run beside it, so its net reaction needn't be the balance.", "net": {"reaction": "Ir(C2H4)2(acac)(g) + 7 NH3(g) → Ir(s) + 7 HCN(g) + 2 CO(g) + 29/2 H2(g)", "electronic energy, and free energy at 200, 300 and 400 °C with each gas at 1 bar, in eV": {"rev-vdW-DF2": [17.46, 4.17, 2.11, 0.01], "r²SCAN+rVV10": [19.61, 6.32, 4.26, 2.16], "optB88-vdW": [16.7, 3.41, 1.34, -0.76], "RPBE": [16.17, 2.88, 0.81, -1.29]}, "agreement": "The functionals agree on the sign at 300 °C, where they differ by up to 3.45 eV, or 162% of its mean size.", "by_other_methods": {"about": "Enthalpy at 298 K, partly from measurement. The gases and the solid's free atoms are in each method, in Gaussians, with rev-vdW-DF2's vibrations. The atoms condense by their elements' measured enthalpies of sublimation (CRC Handbook, 2000), and a compound forms from its elements in rev-vdW-DF2. It has no spin–orbit coupling, whose lowering of a heavy atom would put deposition further downhill. No rate or simulation uses it. Against the tabulated enthalpies of 12 reductions of gaseous halides and oxides by H₂, the mean absolute error was 0.46 eV (20% of the mean size) in ωB97M-V, 0.55 (23%) in ωB97M(2) and 0.35 (15%) in CCSD(T). So ωB97M-V missed our pass mark (0.5 eV and 15%). On the 26 reactions by which the slabs' methods were checked, the mean absolute error was 0.72 eV (21% of the mean size) in ωB97M-V, 0.85 (25%) in ωB97M(2) and 0.32 (9.4%) in CCSD(T). On the 3 that burn ligands, the mean absolute error was 1.68 eV (2.7% of the mean size) in ωB97M-V, 1.68 (2.7%) in ωB97M(2) and 0.32 (2.1%) in CCSD(T) (on the 1 that gave a value). No scored case had Rh or Ir.", "enthalpy_at_25_°C_eV": {"CCSD(T)": 13.17, "ωB97M-V": 14.14, "ωB97M(2)": 14.1}}}, "doses": [{"dose": "Ir(C2H4)2(acac)", "sum": "Ir(C2H4)2(acac)(g) → Ir(s) + 2 CO(g) + 15/2 H2(g) + 7/2 C2*", "steps": [{"step": "Ir(C2H4)2(acac)(g) → Ir(C2H4)2(acac)*", "rev-vdW-DF2": [-3.2, 0.0, 3.6, 3.6, 3.6], "r²SCAN+rVV10": [-3.92, 0.0, 3.6, 3.6, 3.6], "optB88-vdW": [-3.1, 0.0, 3.6, 3.6, 3.6], "RPBE": [-0.46, 0.0, 1.6, 0.8, 0.2]}, {"step": "Ir(C2H4)2(acac)* → Ir(C2H4)2* + acac*", "note": "Its top is the highest of several saddles.", "rev-vdW-DF2": [-2.22, 0.04, 13.0, 13.1, 13.1], "r²SCAN+rVV10": [-2.28, 0.17, 12.3, 12.7, 13.0], "optB88-vdW": [-2.11, 0.0, 13.0, 13.1, 13.1], "RPBE": [-2.51, 0.0, 13.0, 13.1, 13.1], "bonds_at_the_saddle": "Ir–O 2.66 Å", "log10_prefactor": 13.5}, {"step": "acac* → CH3C(CH)O* + CH3CO*", "rev-vdW-DF2": [-0.55, 0.65, 6.5, 7.7, 8.5], "r²SCAN+rVV10": [-0.6, 0.68, 6.2, 7.4, 8.3], "optB88-vdW": [-0.56, 0.64, 6.7, 7.8, 8.6], "RPBE": [-0.72, 0.66, 6.5, 7.6, 8.5], "bonds_at_the_saddle": "C–C 2.10 Å", "log10_prefactor": 13.4}, {"step": "Ir(C2H4)2* → Ir(C2H4)* + C2H4*", "rev-vdW-DF2": [-0.76, 0.13, 11.2, 11.5, 11.7], "r²SCAN+rVV10": [-0.77, 0.11, 11.4, 11.7, 11.8], "optB88-vdW": [-0.78, 0.15, 11.0, 11.3, 11.5], "RPBE": [-0.96, 0.13, 11.2, 11.5, 11.7], "bonds_at_the_saddle": "Ir–C 2.31 Å", "log10_prefactor": 12.6}, {"step": "CH3C(CH)O* → CH3CO* + CH*", "rev-vdW-DF2": [-0.5, 1.0, 2.5, 4.3, 5.5], "r²SCAN+rVV10": [-0.59, 1.05, 2.0, 3.9, 5.2], "optB88-vdW": [-0.44, 1.09, 1.6, 3.5, 4.9], "RPBE": [-0.51, 1.11, 1.4, 3.4, 4.7], "bonds_at_the_saddle": "C–C 1.78 Å", "log10_prefactor": 13.1}, {"step": "Ir(C2H4)* → Ir* + C2H4*", "rev-vdW-DF2": [0.06, 0.67, 5.2, 6.5, 7.3], "r²SCAN+rVV10": [0.06, 0.67, 5.3, 6.5, 7.3], "optB88-vdW": [0.07, 0.67, 5.2, 6.5, 7.3], "RPBE": [0.22, 0.84, 3.5, 5.0, 6.1], "bonds_at_the_saddle": "Ir–C 3.08 Å", "log10_prefactor": 12.4}, {"step": "CH3CO* → CH2CO* + H*", "times": "2", "rev-vdW-DF2": [0.04, 1.0, 3.5, 5.1, 6.2], "r²SCAN+rVV10": [0.0, 0.93, 4.3, 5.7, 6.8], "optB88-vdW": [0.1, 1.11, 2.3, 4.1, 5.4], "RPBE": [0.13, 1.13, 2.2, 4.0, 5.3], "bonds_at_the_saddle": "C–H 1.49 Å", "log10_prefactor": 13.9}, {"step": "CH2CO* → CO* + CH2*", "times": "2", "rev-vdW-DF2": [-1.27, 0.03, 12.3, 12.3, 12.3], "r²SCAN+rVV10": [-1.44, 0.0, 12.6, 12.6, 12.6], "optB88-vdW": [-1.28, 0.05, 12.1, 12.2, 12.2], "RPBE": [-1.38, 0.02, 12.4, 12.4, 12.4], "bonds_at_the_saddle": "C–C 1.54 Å", "log10_prefactor": 12.6}, {"step": "C2H4* → CH2CH* + H*", "times": "2", "rev-vdW-DF2": [-0.37, 0.27, 10.9, 11.2, 11.5], "r²SCAN+rVV10": [-0.5, 0.19, 11.7, 11.9, 12.0], "optB88-vdW": [-0.31, 0.34, 10.1, 10.6, 10.9], "RPBE": [-0.34, 0.3, 10.6, 11.0, 11.2], "bonds_at_the_saddle": "C–H 1.53 Å", "log10_prefactor": 13.6}, {"step": "CH2CH* → CH2C* + H*", "times": "2", "rev-vdW-DF2": [-0.17, 0.55, 8.1, 9.0, 9.5], "r²SCAN+rVV10": [-0.26, 0.52, 8.4, 9.2, 9.8], "optB88-vdW": [-0.08, 0.65, 7.1, 8.1, 8.8], "RPBE": [-0.07, 0.7, 6.5, 7.6, 8.4], "bonds_at_the_saddle": "C–H 1.36 Å", "log10_prefactor": 13.8}, {"step": "CH2C* → CHC* + H*", "times": "2", "rev-vdW-DF2": [-0.62, 0.27, 11.4, 11.6, 11.8], "r²SCAN+rVV10": [-0.75, 0.2, 12.0, 12.2, 12.3], "optB88-vdW": [-0.48, 0.4, 9.9, 10.4, 10.8], "RPBE": [-0.38, 0.5, 8.9, 9.6, 10.1], "bonds_at_the_saddle": "C–H 1.44 Å", "log10_prefactor": 14.0}, {"step": "CO* → CO(g)", "times": "2", "rev-vdW-DF2": [2.45, 2.45, -9.7, -5.3, -2.3], "r²SCAN+rVV10": [2.71, 2.71, -12.5, -7.6, -4.2], "optB88-vdW": [2.4, 2.4, -9.1, -4.8, -1.9], "RPBE": [2.14, 2.14, -6.4, -2.6, 0.1], "log10_prefactor": 16.2}, {"step": "CH2* → CH* + H*", "times": "2", "rev-vdW-DF2": [-0.4, 0.49, 8.3, 9.0, 9.6], "r²SCAN+rVV10": [-0.51, 0.47, 8.5, 9.3, 9.8], "optB88-vdW": [-0.3, 0.57, 7.5, 8.4, 9.0], "RPBE": [-0.27, 0.56, 7.5, 8.4, 9.1], "bonds_at_the_saddle": "C–H 1.22 Å", "log10_prefactor": 13.4}, {"step": "CH* → C* + H*", "times": "3/2", "rev-vdW-DF2": [0.05, 0.94, 4.4, 6.0, 7.1], "r²SCAN+rVV10": [-0.08, 0.89, 4.9, 6.4, 7.4], "optB88-vdW": [0.09, 0.99, 3.9, 5.5, 6.7], "RPBE": [0.12, 0.99, 3.9, 5.5, 6.7], "bonds_at_the_saddle": "C–H 1.51 Å", "log10_prefactor": 14.2}, {"step": "CH* + C* → CHC*", "times": "3/2", "rev-vdW-DF2": [-0.23, 1.12, 1.4, 3.5, 4.9], "r²SCAN+rVV10": [-0.16, 1.18, 0.8, 3.0, 4.5], "optB88-vdW": [-0.19, 1.12, 1.4, 3.4, 4.9], "RPBE": [-0.15, 1.17, 0.9, 3.0, 4.5], "bonds_at_the_saddle": "C–C 2.28 Å", "log10_prefactor": 13.3}, {"step": "CHC* → C2* + H*", "times": "7/2", "rev-vdW-DF2": [0.2, 1.07, 3.0, 4.9, 6.1], "r²SCAN+rVV10": [0.09, 1.04, 3.3, 5.1, 6.3], "optB88-vdW": [0.26, 1.13, 2.4, 4.3, 5.7], "RPBE": [0.26, 1.14, 2.4, 4.3, 5.6], "bonds_at_the_saddle": "C–H 1.53 Å", "log10_prefactor": 14.3}, {"step": "2 H* → H2*, with no saddle by assumption", "times": "15/2", "note": "Many starts of H2* fell apart as they relaxed on the learned potential PET-MAD, so the simulation lets it split and rejoin with no saddle, beside any path that has one. DFT didn't test that.", "reaction_energy_eV": {"rev-vdW-DF2": 1.48, "r²SCAN+rVV10": 1.76, "optB88-vdW": 1.35, "RPBE": 1.31}}, {"step": "H2* → H2(g)", "times": "15/2", "rev-vdW-DF2": [0.06, 0.06, 11.6, 11.6, 11.5], "r²SCAN+rVV10": [0.07, 0.07, 11.5, 11.5, 11.4], "optB88-vdW": [0.07, 0.07, 11.4, 11.4, 11.4], "RPBE": [-0.02, 0.0, 12.4, 12.2, 12.1], "log10_prefactor": 12.1}, {"step": "Ir* → Ir(s)", "reaction_energy_eV": {"rev-vdW-DF2": -0.52, "r²SCAN+rVV10": -0.51, "optB88-vdW": -0.49, "RPBE": -0.47}}]}, {"dose": "NH3", "sum": "7 NH3(g) + 7/2 C2* → 7 HCN(g) + 7 H2(g)", "steps": [{"step": "NH3(g) → NH3*", "times": "7", "rev-vdW-DF2": [-1.46, 0.0, 5.3, 5.2, 5.2], "r²SCAN+rVV10": [-1.63, 0.0, 5.3, 5.2, 5.2], "optB88-vdW": [-1.43, 0.0, 5.3, 5.2, 5.2], "RPBE": [-0.95, 0.0, 5.3, 5.2, 5.2]}, {"step": "NH3* → NH2* + H*", "times": "7", "rev-vdW-DF2": [-0.61, 0.92, 4.3, 5.8, 6.8], "r²SCAN+rVV10": [-0.71, 0.9, 4.5, 5.9, 6.9], "optB88-vdW": [-0.57, 0.96, 3.8, 5.3, 6.4], "RPBE": [-0.53, 0.99, 3.5, 5.1, 6.2], "bonds_at_the_saddle": "N–H 1.37 Å", "log10_prefactor": 13.8}, {"step": "NH2* → NH* + H*", "times": "7", "rev-vdW-DF2": [0.11, 1.38, 0.6, 2.8, 4.4], "r²SCAN+rVV10": [0.07, 1.41, 0.3, 2.5, 4.1], "optB88-vdW": [0.14, 1.44, -0.1, 2.2, 3.9], "RPBE": [0.14, 1.51, -0.8, 1.6, 3.4], "bonds_at_the_saddle": "N–H 1.48 Å", "log10_prefactor": 14.9}, {"step": "NH* → H* + N*", "times": "7", "rev-vdW-DF2": [-0.14, 1.17, 2.2, 4.1, 5.4], "r²SCAN+rVV10": [-0.24, 1.15, 2.4, 4.2, 5.5], "optB88-vdW": [-0.11, 1.23, 1.5, 3.5, 4.9], "RPBE": [-0.13, 1.27, 1.0, 3.1, 4.6], "bonds_at_the_saddle": "N–H 1.41 Å", "log10_prefactor": 14.3}, {"step": "C2* + H* → CHC*", "times": "7/2", "rev-vdW-DF2": [-0.2, 0.87, 3.8, 5.4, 6.6], "r²SCAN+rVV10": [-0.09, 0.95, 2.9, 4.7, 6.0], "optB88-vdW": [-0.26, 0.87, 3.8, 5.4, 6.6], "RPBE": [-0.26, 0.87, 3.8, 5.4, 6.6], "bonds_at_the_saddle": "C–H 1.53 Å", "log10_prefactor": 13.1}, {"step": "CHC* → CH* + C*", "times": "7/2", "rev-vdW-DF2": [0.23, 1.35, -0.8, 1.7, 3.4], "r²SCAN+rVV10": [0.16, 1.33, -0.7, 1.8, 3.5], "optB88-vdW": [0.19, 1.31, -0.4, 1.9, 3.6], "RPBE": [0.15, 1.32, -0.5, 1.9, 3.6], "bonds_at_the_saddle": "C–C 2.28 Å", "log10_prefactor": 13.5}, {"step": "CH* → C* + H*", "times": "7/2", "values": "as above"}, {"step": "C* + N* → CN*", "times": "7", "rev-vdW-DF2": [0.1, 1.28, -0.5, 1.8, 3.5], "r²SCAN+rVV10": [0.18, 1.38, -1.7, 0.9, 2.7], "optB88-vdW": [0.16, 1.32, -1.0, 1.5, 3.2], "RPBE": [0.27, 1.41, -1.9, 0.7, 2.5], "bonds_at_the_saddle": "C–N 2.09 Å", "log10_prefactor": 13.1}, {"step": "CN* + H* → HCN*", "times": "7", "rev-vdW-DF2": [0.4, 0.92, 3.3, 5.0, 6.3], "r²SCAN+rVV10": [0.54, 0.98, 2.7, 4.5, 5.8], "optB88-vdW": [0.24, 0.92, 3.3, 5.0, 6.2], "RPBE": [0.12, 0.92, 3.3, 5.0, 6.2], "bonds_at_the_saddle": "C–H 1.49 Å", "log10_prefactor": 13.1}, {"step": "HCN* → HCN(g)", "times": "7", "rev-vdW-DF2": [2.01, 2.01, -4.5, -0.9, 1.6], "r²SCAN+rVV10": [2.27, 2.27, -7.3, -3.2, -0.4], "optB88-vdW": [1.92, 1.92, -3.6, -0.1, 2.3], "RPBE": [1.42, 1.42, 1.8, 4.3, 6.0], "log10_prefactor": 16.7}, {"step": "2 H* → H2*, with no saddle by assumption", "times": "7", "values": "as above"}, {"step": "H2* → H2(g)", "times": "7", "values": "as above"}]}]}, "competing_reactions": {"fastest_steps_of_each_reactant_and_ligand": {"Ir(C2H4)2(acac)*": [{"step": "Ir(C2H4)2(acac)* → Ir(C2H4)2* + acac*", "values": "as above"}, {"step": "Ir(C2H4)2(acac)* → Ir(C2H4)(acac)* + C2H4*", "note": "Its top is the highest of several saddles.", "rev-vdW-DF2": [-2.37, 0.22, 11.0, 11.5, 11.8], "r²SCAN+rVV10": [-2.45, 0.33, 9.9, 10.5, 11.0], "optB88-vdW": [-2.33, 0.14, 11.8, 12.2, 12.4], "RPBE": [-2.54, 0.0, 13.0, 13.1, 13.1], "bonds_at_the_saddle": "Ir–C 2.11 Å", "log10_prefactor": 13.4}, {"step": "Ir(C2H4)2(acac)* → Ir(CH3C(O)CC(CH3)O)(C2H4)2* + H*", "rev-vdW-DF2": [-1.66, 0.83, 6.0, 7.5, 8.5], "r²SCAN+rVV10": [-1.76, 0.93, 4.9, 6.6, 7.7], "optB88-vdW": [-1.49, 0.8, 6.4, 7.8, 8.8], "RPBE": [-1.42, 0.57, 8.8, 9.8, 10.5], "bonds_at_the_saddle": "C–H 1.52 Å", "log10_prefactor": 14.8}, {"step": "Ir(C2H4)2(acac)* → Ir(C2H4)2(acac)(g)", "rev-vdW-DF2": [3.2, 3.2, -14.2, -8.2, -4.0], "r²SCAN+rVV10": [3.92, 3.92, -21.9, -14.5, -9.4], "optB88-vdW": [3.1, 3.1, -13.1, -7.3, -3.2], "RPBE": [0.46, 0.46, 13.0, 13.1, 13.1], "log10_prefactor": 19.9}], "NH3*": [{"step": "NH3* + O* → NH2* + OH*", "rev-vdW-DF2": [-0.32, 0.82, 5.0, 6.3, 7.2], "r²SCAN+rVV10": [-0.39, 0.89, 4.2, 5.6, 6.6], "optB88-vdW": [-0.3, 0.82, 4.9, 6.2, 7.1], "RPBE": [-0.26, 0.75, 5.7, 6.9, 7.7], "bonds_at_the_saddle": "N–H 1.47 Å, H–O 1.09 Å", "log10_prefactor": 13.4}, {"step": "NH3* → NH2* + H*", "values": "as above"}, {"step": "NH3* + NH* → 2 NH2*", "rev-vdW-DF2": [-0.72, 0.8, 4.1, 5.4, 6.2], "r²SCAN+rVV10": [-0.78, 0.85, 3.6, 4.9, 5.9], "optB88-vdW": [-0.71, 0.8, 4.1, 5.3, 6.2], "RPBE": [-0.67, 0.92, 2.8, 4.3, 5.4], "bonds_at_the_saddle": "N–H 1.24 Å, H–N 1.38 Å", "log10_prefactor": 12.4}, {"step": "NH3* → NH3(g)", "rev-vdW-DF2": [1.46, 1.46, 1.0, 3.4, 5.1], "r²SCAN+rVV10": [1.63, 1.63, -0.8, 2.0, 3.9], "optB88-vdW": [1.43, 1.43, 1.3, 3.7, 5.4], "RPBE": [0.95, 0.95, 6.4, 7.9, 9.0], "log10_prefactor": 16.3}], "C2H4*": [{"step": "C2H4* → CH2CH* + H*", "values": "as above"}, {"step": "C2H4* → 2 CH2*", "rev-vdW-DF2": [-0.19, 1.06, 2.4, 4.3, 5.7], "r²SCAN+rVV10": [-0.26, 1.05, 2.5, 4.4, 5.7], "optB88-vdW": [-0.18, 1.08, 2.1, 4.1, 5.5], "RPBE": [-0.22, 1.05, 2.5, 4.4, 5.7], "bonds_at_the_saddle": "C–C 2.05 Å", "log10_prefactor": 13.6}, {"step": "C2H4* → C2H4(g)", "rev-vdW-DF2": [2.01, 2.01, -4.3, -0.7, 1.8], "r²SCAN+rVV10": [2.26, 2.26, -7.0, -2.9, -0.1], "optB88-vdW": [1.94, 1.94, -3.6, -0.1, 2.3], "RPBE": [1.32, 1.32, 3.0, 5.3, 7.0], "log10_prefactor": 17.0}], "acac*": [{"step": "acac* → CH3C(O)CC(CH3)O* + H*", "rev-vdW-DF2": [-0.38, 0.55, 8.3, 9.2, 9.8], "r²SCAN+rVV10": [-0.44, 0.57, 8.1, 9.0, 9.7], "optB88-vdW": [-0.37, 0.57, 8.2, 9.1, 9.7], "RPBE": [-0.48, 0.51, 8.8, 9.6, 10.1], "bonds_at_the_saddle": "C–H 1.49 Å", "log10_prefactor": 14.1}, {"step": "acac* → CH3C(CH)O* + CH3CO*", "values": "as above"}, {"step": "acac* + NH3* → Hacac* + NH2*", "rev-vdW-DF2": [-0.02, 1.06, 2.4, 4.2, 5.4], "r²SCAN+rVV10": [-0.05, 1.14, 1.5, 3.4, 4.8], "optB88-vdW": [0.01, 1.01, 2.9, 4.6, 5.8], "RPBE": [0.14, 1.14, 1.6, 3.5, 4.8], "bonds_at_the_saddle": "N–H 1.43 Å, O–H 1.11 Å", "log10_prefactor": 13.5}]}, "the_precursor_alone": {"about": "One dose and purge of the precursor on the clean face at 400 °C, in rev-vdW-DF2's simulation.", "gases_given_off_less_taken_up_per_nm2": {"H2(g)": 12, "CO(g)": 3.4, "Ir(C2H4)2(acac)(g)": -1.7, "C2H4(g)": 0.52, "CH2CO(g)": 0.016, "C2H2(g)": 0.0058}, "left_on_each_nm2": {"C2*": 5.5}, "one_of_its_routes": "Ir(C2H4)2(acac)(g) → Ir(s) + 2 C2H4(g) + 2 CO(g) + 7/2 H2(g) + 3/2 C2*", "steps": [{"step": "Ir(C2H4)2(acac)(g) → Ir(C2H4)2(acac)*", "values": "as above"}, {"step": "Ir(C2H4)2(acac)* → Ir(C2H4)2* + acac*", "values": "as above"}, {"step": "acac* → CH3C(O)CC(CH3)O* + H*", "values": "as above"}, {"step": "CH3C(O)CC(CH3)O* → CH3C(O)CC(CH2)O* + H*", "rev-vdW-DF2": [-0.12, 0.86, 4.5, 5.8, 6.7], "r²SCAN+rVV10": [-0.32, 0.89, 4.1, 5.5, 6.5], "optB88-vdW": [0.01, 0.89, 4.2, 5.6, 6.6], "RPBE": [0.61, 1.15, 1.4, 3.2, 4.6], "bonds_at_the_saddle": "C–H 1.93 Å", "log10_prefactor": 13.4}, {"step": "CH3C(O)CC(CH2)O* → CH3C(O)CC(CH)O* + H*", "rev-vdW-DF2": [-0.3, 0.63, 7.4, 8.3, 9.0], "r²SCAN+rVV10": [-0.48, 0.54, 8.4, 9.1, 9.7], "optB88-vdW": [-0.16, 0.77, 5.9, 7.1, 8.0], "RPBE": [-0.13, 0.81, 5.5, 6.8, 7.7], "bonds_at_the_saddle": "C–H 1.43 Å", "log10_prefactor": 13.9}, {"step": "CH3C(O)CC(CH)O* → CH2C(O)CC(CH)O* + H*", "rev-vdW-DF2": [-0.44, 0.71, 6.0, 7.1, 7.9], "r²SCAN+rVV10": [-0.49, 0.65, 6.6, 7.6, 8.3], "optB88-vdW": [-0.41, 0.79, 5.1, 6.3, 7.2], "RPBE": [-0.4, 0.91, 3.8, 5.3, 6.3], "bonds_at_the_saddle": "C–H 1.37 Å", "log10_prefactor": 13.3}, {"step": "CH2C(O)CC(CH)O* → CH2C(O)CCO* + CH*", "rev-vdW-DF2": [-0.09, 1.33, 0.4, 2.8, 4.5], "r²SCAN+rVV10": [-0.07, 1.38, -0.2, 2.3, 4.1], "optB88-vdW": [-0.05, 1.35, 0.2, 2.6, 4.3], "RPBE": [-0.26, 1.31, 0.6, 3.0, 4.6], "bonds_at_the_saddle": "C–C 2.25 Å", "log10_prefactor": 14.5}, {"step": "Ir(C2H4)2* → Ir(C2H4)* + C2H4*", "values": "as above"}, {"step": "CH2C(O)CCO* → CHC(O)CCO* + H*", "rev-vdW-DF2": [-0.11, 0.64, 8.2, 9.2, 9.9], "r²SCAN+rVV10": [-0.22, 0.67, 7.8, 8.9, 9.6], "optB88-vdW": [-0.02, 0.67, 7.8, 8.9, 9.6], "RPBE": [-0.21, 0.47, 10.0, 10.7, 11.2], "bonds_at_the_saddle": "C–H 1.48 Å", "log10_prefactor": 14.8}, {"step": "CHC(O)CCO* → CHC(C)O* + CO*", "rev-vdW-DF2": [-1.73, 0.51, 8.3, 9.2, 9.9], "r²SCAN+rVV10": [-1.87, 0.59, 7.5, 8.5, 9.3], "optB88-vdW": [-1.75, 0.46, 8.8, 9.6, 10.2], "RPBE": [-2.02, 0.45, 9.0, 9.8, 10.3], "bonds_at_the_saddle": "C–C 1.93 Å", "log10_prefactor": 13.7}, {"step": "CHC(C)O* → CCO* + CH*", "rev-vdW-DF2": [-0.02, 0.92, 4.3, 5.9, 7.1], "r²SCAN+rVV10": [-0.06, 0.97, 3.8, 5.5, 6.7], "optB88-vdW": [0.04, 0.9, 4.4, 6.1, 7.2], "RPBE": [0.0, 0.91, 4.3, 5.9, 7.1], "bonds_at_the_saddle": "C–C 2.20 Å", "log10_prefactor": 14.0}, {"step": "Ir(C2H4)* → Ir* + C2H4*", "values": "as above"}, {"step": "C2H4* → C2H4(g)", "times": "2", "values": "as above"}, {"step": "CCO* → CO* + C*", "rev-vdW-DF2": [-1.06, 0.35, 9.6, 10.2, 10.7], "r²SCAN+rVV10": [-1.23, 0.32, 9.9, 10.5, 10.9], "optB88-vdW": [-1.14, 0.31, 10.0, 10.6, 11.0], "RPBE": [-1.28, 0.14, 11.8, 12.0, 12.2], "bonds_at_the_saddle": "C–C 1.76 Å", "log10_prefactor": 13.3}, {"step": "CO* → CO(g)", "times": "2", "values": "as above"}, {"step": "CH* → C* + H*", "times": "1/2", "values": "as above"}, {"step": "CH* + C* → CHC*", "times": "3/2", "values": "as above"}, {"step": "CHC* → C2* + H*", "times": "3/2", "values": "as above"}, {"step": "2 H* → H2*, with no saddle by assumption", "times": "7/2", "values": "as above"}, {"step": "H2* → H2(g)", "times": "7/2", "values": "as above"}, {"step": "Ir* → Ir(s)", "values": "as above"}]}, "by_thermodynamics": {"about": "Each reactant's most favourable overall reaction by itself or with the film, whatever its rate, among the calculated solids and this network's gases, by rev-vdW-DF2's free energy at 300 °C.", "Ir(C2H4)2(acac)": {"reaction": "Ir(C2H4)2(acac)(g) → Ir(s) + 17/4 C(s) + CO2(g) + 15/4 CH4(g)", "electronic energy, and free energy at 200, 300 and 400 °C with each gas at 1 bar, in eV": {"rev-vdW-DF2": [-4.35, -6.82, -7.28, -7.73], "r²SCAN+rVV10": [-4.37, -6.84, -7.31, -7.76], "optB88-vdW": [-4.28, -6.75, -7.21, -7.66], "RPBE": [-4.21, -6.68, -7.14, -7.59]}, "agreement": "The functionals agree on the sign at 300 °C, where they differ by up to 0.17 eV, or 2% of its mean size."}, "NH3": {"reaction": "NH3(g) → 3/2 H2(g) + 1/2 N2(g)", "electronic energy, and free energy at 200, 300 and 400 °C with each gas at 1 bar, in eV": {"rev-vdW-DF2": [0.84, -0.01, -0.12, -0.24], "r²SCAN+rVV10": [0.99, 0.14, 0.03, -0.09], "optB88-vdW": [0.77, -0.08, -0.19, -0.31], "RPBE": [0.8, -0.05, -0.16, -0.28]}, "agreement": "The functionals disagree on the sign at 300 °C, where they differ by up to 0.22 eV, or 176% of its mean size."}}, "decomposition_in_the_gas": {"method": "Single points in Gaussian bases in our DFT code, on PBE0-D3(BJ) structures, for the single steps that a search with the learned potential OrbMol-v2 found likeliest. Saddles have transition-state theory's rates, and bonds that break without one a ceiling, from rejoining at every collision. The rates are for 10 Pa of the vapour in 100 Pa of N2, and are forward ones alone, so less is lost where the products rejoin. Surfaces, chains and routes of several steps aren't counted, and can be far faster. Against 5 measured rates of silanes' and aluminium alkyls' eliminations at high pressure, the rates were off by a mean factor of 18.1 in ωB97M-V, 19.8 in PBE0-D3(BJ) and 86.0 in r²SCAN-D4. As free-energy barriers, in ωB97M-V, 8 differences between them of over 0.2 eV (0.68 on average) were 29% off, and 100% had the right sign. So ωB97M-V missed our pass mark (tenfold, with differences under 50% off and 85% right in sign). No transition metal's rate was checked, nor the slowing at low pressure. These rates aren't in the simulation.", "Ir(C2H4)2(acac)": {"no_result": "It isn't given here."}, "NH3": {"fastest_at_400_°C": "NH3 → NH2 + H", "log10 of a ceiling on the calculated channels' forward rate per second at 200, 300 and 400 °C": {"ωB97M-V": [-38.2, -29.6, -23.6], "PBE0-D3(BJ)": [-36.8, -28.6, -22.7], "r²SCAN-D4": [-36.3, -28.1, -22.3], "ωB97M(2)": [-38.4, -29.8, -23.8], "CCSD(T)": [-37.9, -29.4, -23.5]}}}}, "simulated_growth": {"about": "Simulated every 25 °C. Growth is the metal's atoms a nm² in the last cycle, and counts from 0.15. It's unlimited, as in chemical vapour deposition, if it's over 30 or if a dose of the precursor by itself still deposits over a quarter as much after 200 to 1,900 s of it, on the shared steps, which lack any traps or routes that this cycle's add. That deposit may then still be changing, by tenfold or more. What one reactant deposits otherwise is named at about that share, and etching is a net loss of the metal. Such rates assume an endless supply of gas. Self-limited growth needn't be saturated, since the cycle may clear the residues that stop a reactant by itself. A window is where growth is self-limited, the metal's share of the deposit is within 9 at.% of the film's, the precursor doesn't go on depositing with its residues, and no foreign solid is named. One is named only if it's favoured at the end of every dose (in unlimited growth, of the precursor's), among the elements and the incomplete set of compounds, nearly all binary, that were calculated. The face also has to hold over one atom a nm² of each of its foreign elements, even if only in whole ligands, so a solid may be favoured within a window too. Of several, the one that gains most for each of its atoms is named, though another may be more stable. All four functionals put every checked deposition from a halide, a carbonyl or RuO4 too far uphill, by about half of its enthalpy's mean size, so a lack of growth, or etching, may be false even where they agree.", "doubt": "In the model all sites are alike, and each fragment and top has the best place that was found, so on this face every site can act as the step's edge, and the terraces have no paths of their own. The precursor's carbon has no sink in the model's main runs, so any that stays shuts the face, and limits the growth by assumption. A lack of deposition by the precursor alone, or a window's upper end, is therefore no sign that it's stable. In the other limit, if its carbon can also become graphite with no barrier, which may be too easy, the precursor alone first goes on depositing at 200 °C in rev-vdW-DF2. Only bare C atoms and chains become graphite, so any other fragments can jam the face, and delay that by over 100 K. Whether rev-vdW-DF2 has a window rests on which adsorbates are assumed to crowd each other.", "rev-vdW-DF2": {"outcomes": {"50 to 200 °C": "no growth of Ir, with solid C favoured", "225 to 250 °C": "self-limited growth, with solid C favoured", "275 to 650 °C": "self-limited growth"}, "°C": [100, 150, 200, 250, 300, 350, 400], "Ir in a cycle": [0, 0, 0.053, 0.89, 1.8, 1.5, 1.6], "Ir from the precursor alone, with no sink for its carbon": [0, 0, 0, 0, 0, 0, 0], "Ir from the precursor alone, if its residues can form solids, and its carbon graphite, with no barrier": [0, 0.017, 5.7, 8.9, 83, 1200, 8700], "C left in broken ligands by its first dose": [15, 15, 14, 12, 11, 11, 11], "at_200_°C_where_the_cycles_give_no_growth": {"left_on_each_nm2": {"H*": 4.9, "CHC*": 3.7, "N*": 2.8, "C2*": 1.6}, "most_limiting_step": "C* + N* → CN*, in the dose and purge of NH3. Its barrier on the bare face is 1.28 eV. Made ten times faster both ways, it raises the growth a few cycles later from 0.053 to 0.095, the most of 40 tried that pile up no residue. Over the last 20 of 200 more cycles the mean growth is 0.097 with that haste, and 0.053 without."}}, "r²SCAN+rVV10": {"outcomes": {"50 to 225 °C": "no growth of Ir, with solid C favoured", "250 to 275 °C": "self-limited growth, with solid C favoured", "300 to 650 °C": "self-limited growth"}, "°C": [100, 150, 200, 250, 300, 350, 400], "Ir in a cycle": [0, 0, 0.012, 0.43, 2.1, 1.7, 1.5], "Ir from the precursor alone, with no sink for its carbon": [0, 0, 0, 0, 0, 0, 0], "Ir from the precursor alone, if its residues can form solids, and its carbon graphite, with no barrier": [0, 0, 0.027, 6.0, 8.1, 61, 810], "C left in broken ligands by its first dose": [15, 14, 15, 14, 12, 11, 11], "at_225_°C_where_the_cycles_give_no_growth": {"left_on_each_nm2": {"H*": 5.5, "N*": 3.2, "CH3C(CH)O*": 2.6, "CHC*": 1.7}, "most_limiting_step": "C* + N* → CN*, in the dose and purge of NH3. Its barrier on the bare face is 1.38 eV. Made ten times faster both ways, it raises the growth a few cycles later from 0.049 to 0.33, the most of 32 tried that pile up no residue. Over the last 20 of 200 more cycles the mean growth is 0.3 with that haste, and 0.046 without."}}, "optB88-vdW": {"outcomes": {"50 to 175 °C": "no growth of Ir, with solid C favoured", "200 to 250 °C": "self-limited growth, with solid C favoured", "275 to 650 °C": "self-limited growth"}, "°C": [100, 150, 200, 250, 300, 350, 400], "Ir in a cycle": [0, 0.0088, 0.17, 1.2, 2.2, 1.9, 1.9], "Ir from the precursor alone, with no sink for its carbon": [0, 0, 0, 0.014, 0.017, 0.025, 0.064], "Ir from the precursor alone, if its residues can form solids, and its carbon graphite, with no barrier": [0, 0.005, 0.017, 9.7, 22, 330, 3900], "C left in broken ligands by its first dose": [16, 16, 15, 12, 11, 11, 11], "at_175_°C_where_the_cycles_give_no_growth": {"left_on_each_nm2": {"H*": 4.8, "CH3C(CH)O*": 4.1, "N*": 1.4, "CHC*": 1.4}, "most_limiting_step": "None was found within a few cycles, but making CH3C(CH)O* → CH3CO* + CH* ten times faster both ways helps later. Over the last 20 of 200 more cycles the mean growth is 0.037 with that haste, and 0.011 without. No other step was followed so long."}}, "RPBE": {"outcomes": {"50 to 175 °C": "no growth of Ir, with solid C favoured", "200 to 250 °C": "no growth of Ir", "275 to 650 °C": "self-limited growth"}, "°C": [100, 150, 200, 250, 300, 350, 400], "Ir in a cycle": [0.015, 0.013, 0.018, 0.077, 0.34, 0.58, 0.59], "Ir from the precursor alone, with no sink for its carbon": [0.014, 0.013, 0.011, 0.011, 0.011, 0.011, 0.012], "Ir from the precursor alone, if its residues can form solids, and its carbon graphite, with no barrier": [0.015, 0.013, 0.016, 0.051, 0.23, 0.89, 2.3], "still_changing_in_the_last_cycle": "75 °C", "C left in broken ligands by its first dose": [7.2, 6.9, 5.2, 4.6, 3.9, 3.2, 3.3], "at_250_°C_where_the_cycles_give_no_growth": {"left_on_each_nm2": {"N*": 3.6, "CO*": 2.7, "C2*": 0.2}, "most_limiting_step": "CO* → CO(g), in the dose and purge of NH3. Its barrier on the bare face is 2.14 eV. Made ten times faster both ways, it raises the growth a few cycles later from 0.077 to 0.21, the most of 35 tried that pile up no residue. Over the last 20 of 200 more cycles the mean growth is 0.21 with that haste, and 0.077 without."}}, "rev-vdW-DF2, if every adsorbate crowds every other": {"50 to 450 °C": "no growth of Ir, with solid C favoured", "475 to 650 °C": "self-limited growth"}}, "one_simulated_cycle": {"about": "Cycle 3 of rev-vdW-DF2's simulation at 350 °C, on each nm². Only the largest amounts are given.", "doses": [{"dose": "Ir(C2H4)2(acac)", "gases_given_off_less_taken_up": {"H2(g)": 9.6, "CO(g)": 2.9, "Ir(C2H4)2(acac)(g)": -1.5, "C2H4(g)": 0.7, "HCN(g)": 0.41, "N2(g)": 0.14, "CH2CO(g)": 0.089}, "left_after_its_purge": {"C2*": 5.5, "N*": 1.2}}, {"dose": "NH3", "gases_given_off_less_taken_up": {"H2(g)": 64000, "NH3(g)": -43000, "N2(g)": 21000, "HCN(g)": 8.6, "C2H4(g)": 0.016}, "left_after_its_purge": {"N*": 1.6, "C2*": 0.79, "C*": 0.51, "CN*": 0.28}}]}, "simulated_window_up_to_400_°C": {"rev-vdW-DF2": "275 to 400 °C", "r²SCAN+rVV10": "300 to 400 °C", "optB88-vdW": "275 to 400 °C", "RPBE": "275 to 400 °C", "agreement": "All have one, and share 300 to 400 °C.", "rev-vdW-DF2, if every adsorbate crowds every other": "none", "what the precursor's own deposition leaves of each window if its carbon can also become graphite with no barrier": {"rev-vdW-DF2": "none", "r²SCAN+rVV10": "none", "optB88-vdW": "none", "RPBE": "275 °C"}, "caveat": "Within rev-vdW-DF2's window, a long dose of the precursor by itself favours solid C. It might go on decomposing on that solid, which the model can't show, so a real window may end far lower.", "solids_within_a_cycle": "At 350 °C rev-vdW-DF2 favours solid C after Ir(C2H4)2(acac), by 1.07 eV an atom. The model keeps such atoms on top, for another dose to remove, so a real film may be less pure, or that solid.", "self-limited growth, without the window's other conditions": {"rev-vdW-DF2": "225 to 400 °C", "r²SCAN+rVV10": "250 to 400 °C", "optB88-vdW": "200 to 400 °C", "RPBE": "275 to 400 °C"}}}